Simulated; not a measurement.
{"formula": "BP", "space_group": "F-43m", "property": "band gap under pressure", "method": {"name": "r²SCAN, from cells of slightly less and more volume with the shape and atoms relaxed, at 0 K", "program": "dft", "known_error": "In our tests of r²SCAN on nine mostly stiff crystals without moments, the gap's dE/d ln V was on average 1.0 eV from the measured one and its dE/dP 7 meV per GPa, though a soft crystal's error per GPa can be many times that."}, "notes": ["The remaining notes are on the crystal's structure and ground state.", "The gap in r²SCAN is typically 20 to 30% too narrow, by our tests."], "values": {"gap_slope_with_pressure_meV_per_GPa": -8.4, "gap_slope_with_log_volume_eV": 1.43, "least_direct_gap_slope_with_log_volume_eV": -1.49, "hydrostatic_bulk_modulus_GPa": 169}, "measured": ["The measured bulk modulus is 173 GPa, at room temperature, from the elastic constants, on single crystals (Mahat et al., Physical Review Materials, 2021).", "Crystals usually soften as they warm, so a modulus that is measured at room temperature tends to lie below the true one at 0 K.", "Measured: bulk modulus 173 GPa.", "Measured: bulk modulus 174 GPa (diamond-like)."], "structure": {"cell": {"a": 4.537}, "sites": [["B", "4a", 0, 0, 0], ["P", "4c", 0.25, 0.25, 0.25]], "relaxed_in": "r²SCAN", "starting_structure": "a measured one from the Crystallography Open Database"}, "ground_state": {"method": "r²SCAN", "program": "dft", "energy_above_hull_meV_per_atom": 0, "band_gap_eV": 1.41, "magnetic_order": "none"}, "notes_on_the_results": {"notes": ["With 2% less and more volume (steps of 0.02 in ln V), and the shape and atoms relaxed, the pressure changes by +3.52 and −3.26 GPa, which is a bulk modulus of 169 GPa.", "The r²SCAN gap changes by −29 meV when squeezed and by +28 meV when stretched, so dE/d ln V is 1.43 eV and dE/dP is −8.4 meV per GPa.", "The least direct gap changes by +31 meV when squeezed and by −29 meV when stretched, so its dE/d ln V is −1.49 eV and its dE/dP is 8.8 meV per GPa."]}, "run_times": {"this_property": ["r²SCAN relaxation in a fixed cell, 3 runs (2 atoms, 12×12×12 k-mesh, 1 step): 2 to 3 s each on 4 vCPUs, summing to 7 s.", "r²SCAN single point with band energies, 3 runs (2 atoms, 7×7×7 k-mesh, bands at 48 k-points): 1 to 3 s each on 4 vCPUs, summing to 5 s.", "Together these used 48 vCPU-seconds."]}}